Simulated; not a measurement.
{"material": "amorphous In₉₁W₉ oxide", "nominal_atomic_percent": {"In": 34.54, "O": 62.05, "W": 3.42}, "how_its_cells_were_made": "The learned potential PET-MAD-S 1.6 cooled 6 melts of about 98 atoms (starting temperature 3000 to 3800 K) at 66 to 84 K/ps, with its pressure corrected to DFT's, to 45% of their starting temperature, and then to 300 K in a few ps. VASP, in r²SCAN+rVV10 without spin, then relaxed each glass's atoms and volume at 0 K. Springs kept the hot anions from pairing. So fast a quench leaves more disorder than a real glass has, and the composition may really crystallise or unmix.", "cells": 6, "density": {"method": "The volume that VASP's r²SCAN+rVV10 gave after the learned potential's quench.", "known_error": "It was 4% from the measured density (root mean square) in 45 oxide glasses and dense films.", "g_per_cm3": 7.01}, "thermal_conductivity": {"method": "Calculated by the harmonic theory of Allen and Feldman, in r²SCAN+rVV10 without spin, by our plane-wave PAW DFT code. That relaxed each cell's atoms again at its volume, to 0.003 eV/Å, and found its force constants by perturbation theory, at 500 eV and Γ. They were interpolated to 4×4×4 wavevectors, with the long-ranged forces of the Born charges. A mode's diffusivity sums its couplings to the others by the heat flux, and we gave that sum's delta function a Gaussian's standard deviation of 0.94 to 1 meV, which is four spacings of the lower half of the modes. The modes have Bose–Einstein statistics, and the structure is frozen at every temperature. Anharmonicity, the long free paths of sound waves, any electrons' heat and a film's interfaces are left out.", "known_error": "It usually reads low, and it failed its check on films. For about 55 bulk oxide glasses at room temperature, it gave a median 0.8 of the measured value, and 0.65 to 1.1 for eight in ten. About a quarter of those were measured as diffusivities, which we multiplied by our own heat capacities. For 19 oxide and nitride films the median was 0.8 too, but that range was 0.5 to 1.6, and it predicted the changes between one laboratory's films no better than assuming none. In–Zn and In–Ga–Zn oxides read 0.45 to 0.75, and no oxide of Hf or Zr could be checked. Other temperatures are nearly unchecked, and the cold values can be much lower still, as Si₃N₄'s was at 100 K.", "numerical_tests": "In tests on three to fourteen oxide cells each, other k-points, a higher cutoff or HSE06 moved the value at 300 K by under 2%. Twice the atoms moved Al₂O₃'s by 2%, and SiO₂'s by −1 ± 8%. VASP's force constants, with our own sum, agreed within 3% in two cells.", "cautions": ["Some of these results are doubtful; see the notes after them."], "at_300_k_w_per_m_k": 0.757, "its_standard_error_over_the_cells": 0.02, "by_cell_at_300_k_w_per_m_k": {"1": 0.714, "2": 0.737, "3": 0.802, "4": 0.782, "5": 0.716, "6": 0.79}, "thermal_diffusivity_at_300_k_mm2_per_s": 0.307, "by_temperature_w_per_m_k": {"100 K": 0.433, "150 K": 0.564, "200 K": 0.654, "250 K": 0.715, "300 K": 0.757, "400 K": 0.807, "500 K": 0.834, "600 K": 0.85}, "notes_on_the_results": {"cautions": ["In cell 2, some interpolated modes away from Γ are imaginary, and are left out."]}}, "minimum_thermal_conductivity": {"method": "Cahill and Pohl's formula, for comparison, with the speeds of sound from Voigt's averages of VASP's r²SCAN+rVV10 elastic constants. For those a learned potential proposed how the ions follow a strain.", "known_error": "For about 75 oxides and nitrides, the value at 300 K was a median 1.0 times the measured one, and 0.7 to 1.6 for eight in ten. Such cells' Young's moduli average about a fifth under the measured ones, so the speeds are probably a tenth low.", "longitudinal_and_transverse_speeds_km_per_s": [4.77, 2.37], "at_300_k_w_per_m_k": 0.86, "at_high_temperature_w_per_m_k": 0.95}, "thermodynamics": {"method": "Our harmonic sums over the same r²SCAN+rVV10 modes of our DFT code, at constant volume.", "known_error": "They weren't checked against measurements. They leave out anharmonicity, expansion, the glass transition and the configurational entropy.", "heat_capacity_j_per_g_k": {"100 K": 0.163, "150 K": 0.233, "200 K": 0.286, "250 K": 0.324, "300 K": 0.352, "400 K": 0.386, "500 K": 0.405, "600 K": 0.417}, "vibrational_entropy_at_300_k_j_per_k_and_mole_of_atoms": 22.5, "zero_point_energy_mev_per_atom": 61.7}, "vibrations": {"method": "Our sums over the same harmonic r²SCAN+rVV10 modes and Allen–Feldman diffusivities of our DFT code, with the cells pooled. A participation ratio is 1 where all atoms share a mode's energy equally.", "known_error": "They weren't checked against measurements. In four cells of various glasses, VASP's wavenumbers agreed within about 5 cm⁻¹ (root mean square). So small a cell describes the lowest band poorly, and overstates a localised mode's participation ratio.", "columns": ["per cent of the modes", "their mean diffusivity in mm²/s", "per cent of the conductivity at 300 K", "their mean participation ratio at Γ", "per cent of the infrared intensity at Γ, by the Born charges of every cell"], "by_wavenumber_per_cm": {"0 to 50": [2.4, 0.726, 7.2, 0.2, 0.4], "50 to 100": [10.2, 0.44, 18.3, 0.28, 1.5], "100 to 150": [12.2, 0.393, 19.2, 0.32, 2.9], "150 to 200": [9.8, 0.357, 13.7, 0.36, 4.3], "200 to 250": [8.6, 0.247, 8.0, 0.36, 6.1], "250 to 300": [7.1, 0.199, 5.1, 0.33, 8.5], "300 to 350": [6.6, 0.229, 5.1, 0.27, 10.5], "350 to 400": [6.5, 0.251, 5.2, 0.27, 12.5], "400 to 450": [6.6, 0.257, 5.0, 0.27, 13.6], "450 to 500": [6.2, 0.259, 4.4, 0.26, 11.0], "500 to 550": [6.2, 0.232, 3.6, 0.23, 7.1], "550 to 600": [5.6, 0.196, 2.5, 0.2, 5.5], "600 to 650": [4.7, 0.162, 1.6, 0.14, 3.9], "650 to 700": [3.0, 0.109, 0.6, 0.09, 3.3], "700 to 750": [1.6, 0.088, 0.2, 0.06, 2.0], "750 to 800": [0.7, 0.093, 0.1, 0.05, 2.7], "800 to 850": [0.6, 0.074, 0.1, 0.05, 1.9], "850 to 900": [0.7, 0.018, 0.0, 0.03, 1.2], "900 to 950": [0.4, 0.012, 0.0, 0.03, 0.6], "950 to 1000": [0.1, 0.005, 0.0, 0.02, 0.2]}}, "dielectric_response": {"method": "Perturbation theory in r²SCAN+rVV10 by our DFT code, on a shifted 2×2×2 mesh, with the ions' part from the harmonic modes at Γ. One soft mode can dominate that part in a cell, so these are medians over every cell.", "known_error": "These weren't themselves checked against measurements. In 356 oxide cells both constants were a median 2% above those of a method in VASP, whose static constant erred by about 25% against measured oxides. That one was 1.6 to 1.8 times too high for five of nine films with much La or Zr, and only 0.4 to 0.6 of the four highest measured constants, those of Nb₂O₅, SrTa₂O₆, LaLuO₃ and a bismuth borate.", "electronic_dielectric_constant": 4.51, "static_dielectric_constant": 17.7, "mean_born_charges_e": {"In": 3.34, "O": -2.19, "W": 5.94}}, "run_times": ["r²SCAN+rVV10 relaxation, perturbation theory with a field and Allen–Feldman sums in our DFT code, 6 runs (97 to 101 atoms): 598 to 822 s each on 16 vCPUs (AMD EPYC)."]}